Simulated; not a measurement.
{"formula": "AgCd2GaSe4", "space_group": "I-42m", "property": "point defect", "of": {"defect": "Mg on Ga's site"}, "method": {"name": "r²SCAN+rVV10 supercell at one k-point, searched from several starting structures in PBEsol, corrected for its size, and set against HSE06's band edges", "program": "VASP 6.6.1, with our DFT code for the band edges and the permittivity, and pydefect 0.10.1 for the correction", "known_error": "Twenty-four acceptors' levels were 0.26 eV from measured ones on average, and mostly too deep, and localised holes were up to 0.8 eV too deep; formation energies were 0.5 eV off for Schottky and Frenkel pairs, nearly all in halides, and a like calculation of neutral oxygen vacancies was 0.8 eV off."}, "notes": ["Charges from +1 to −1 were calculated, in a supercell of 48 atoms whose images lie 11.2 Å apart. There, at one mean-value k-point, away from Γ, VASP relaxed nine defect structures with PBEsol, and then, with r²SCAN+rVV10, the best at each charge that the defect held. A relaxation stops, often at its first step in the second functional, once it is predicted to gain under 4 meV more in the first or 8 meV in the second, and that gain is counted. One that runs out of steps may have up to 50 meV left. The size correction (after Kumagai and Oba) uses a static permittivity of 10.1 to 10.2 by axis.", "Only the nearest neighbours are listed, so longer bonds may be left out.", "The remaining notes are on the crystal's structure and ground state.", "r²SCAN+rVV10 puts Cu's and Ag's filled d levels too high, so such a compound's gap is typically 0.6 to 1.1 eV too narrow, and can close."], "caution": "Some of these results are doubtful; see the notes after them.", "values": {"host_band_gap_eV": 1.44, "stable_charges": [0, -1], "further_charges_may_be_stable": true, "transition_levels": [{"charges": "0/-1", "above_valence_band_eV": 0.32, "below_conduction_band_eV": 1.13}], "formation_energy_with_fermi_level_at_valence_band_top_eV": {"+1": 1.89, "0": 0.99, "-1": 1.3}, "formation_energy_with_fermi_level_in_mid_gap_eV": 0.58, "growth_for_these_energies": {"favours_the_defect": "most", "chemical_potentials_from_elements_at_0_K_eV": {"Mg": -2.88, "Ga": -1.77}, "in_equilibrium_with": ["solid AgGaSe₂ from the Materials Project", "solid MgSe from the Materials Project", "solid MgSe₂ from the Materials Project", "solid Ag₉GaSe₆ from the Materials Project"]}, "unpaired_electrons": {"0": 1, "-1": 0}}, "structure": {"cell": {"a": 6.053, "c": 11.533}, "sites": [["Ag", "2a", 0, 0, 0], ["Cd", "4d", 0, 0.5, 0.25], ["Ga", "2b", 0, 0, 0.5], ["Se", "8i", 0.2334, 0.2334, 0.383]], "relaxed_in": "r²SCAN+rVV10", "starting_structure": "a calculated one from the Alexandria database"}, "ground_state": {"method": "r²SCAN+rVV10", "program": "our DFT code", "energy_above_hull_meV_per_atom": 2, "magnetic_order": "none"}, "notes_on_the_results": {"notes": ["Aligned by the mean electrostatic potential, HSE06's valence-band top lies 0.33 eV below r²SCAN+rVV10's, and its conduction-band bottom 0.26 eV above r²SCAN+rVV10's, whose gap is 0.85 eV with the supercell's settings. Unless it is said below, a deep level stays put while those edges move, so its depth changes by that edge's shift.", "At the level (0/−1) the hole is localised on and around one Ag (one with 4 Se neighbours), though it is at the point of spreading. Its energy is taken from the orbital that it empties, in the distorted cell with that orbital filled, since r²SCAN would spread it out, and moves with the valence-band top from r²SCAN to HSE06. In our tests holes that spread this far over their neighbours came out 0.2 to 0.3 eV too deep in a cell of the usual size. So this acceptor may really be shallow. It isn't known whether the defect can turn positive, since no starting structure put a second hole into the first one's distortion.", "At a charge of −1, it has 4 Se at 2.51 Å, where Ga had 4 Se at 2.41 Å. At a charge of 0 the defect has the localised hole. 24% of its orbital is on one Ag, with 33% in all on three Se nearby. The Ag's 4 bonds to Se, of 2.60 to 2.65 Å, change by between −0.03 and +0.01 Å.", "These energies put the crystal 2 meV per atom above its competing phases of other formulas, which is within the functional's error, so it is taken as level with them, which narrows the chemical potentials' range or fixes them.", "The following capture's numbers are only for information, and aren't settled, since the carrier is loosely trapped, and in GaN such a one's emission came out 0.8 eV too low. At a charge of 0 the defect can capture an electron from the conduction-band bottom, which frees 1.13 eV. The atoms then move, by 2.2 amu^½ Å in mass-weighted distance, and give 0.14 eV to phonons, so the emission peaks at 0.99 eV. Of that relaxation, 0.07 eV is the correction for the cell's size, mostly for the ions' polarisation beyond it. The motion and its forces are only those within the cell. They relax too little within the cell for the phonons' energy to be told from noise, but by a classical estimate the band is 0.20 eV wide at half its height at 300 K. As it came, that energy is 21 meV, for a Huang–Rhys factor of 6.5, which is only for information. The two states' parabolas cross 1.8 eV up, which is the classical barrier to capture without light. Any error in HSE06's gap passes into these energies.", "With the Fermi level less than 0.14 eV below the conduction-band bottom its energy is below zero, so it would form until it had pushed the Fermi level back."]}, "run_times": {"this_property": ["Our DFT code, r²SCAN single point, 2 runs (8 atoms): 9 s (75 k-points) and 14 s (200 k-points) on 4 vCPUs (AMD EPYC).", "Our DFT code, r²SCAN single point with band energies, 3 runs (8 atoms, 5×5×5 k-mesh): from 10 s (bands at 3 k-points) to 25 s (bands at 70 k-points) on 4 vCPUs (AMD EPYC), summing to 47 s.", "Our DFT code, HSE06 single point with band energies (8 atoms, 75 k-points, bands at 1 k-point): 47 s on 16 vCPUs (AMD EPYC).", "Our DFT code, r²SCAN DFPT Γ-point phonons, permittivity and Born charges with their ground state (8 atoms, 5×5×5 k-mesh, further k-points of its own for the field's response): 67 s on 16 vCPUs (AMD EPYC).", "pydefect, finite-size charge corrections, 11 runs: 2 to 3 s each on 4 vCPUs (AMD EPYC), summing to 27 s.", "Its runs, timed or not, include those on the perfect crystal, and any on an element, but not those behind its hull of competing phases."]}}